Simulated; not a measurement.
{"material": "amorphous Al₅₃P₂₆Na₂₁ oxide", "family": "silicate glasses and oxynitrides", "design": {"base": "Al", "second": "Na", "second_percent": 21, "third": "P", "third_percent": 26, "fourth": null, "fourth_percent": 0, "nitrogen": 0}, "nominal_atomic_percent": {"Al": 20.78, "Na": 8.24, "O": 60.78, "P": 10.2}, "method": "One cell of this glass, which learned potentials quenched from the melt and DFT then relaxed. One cell's values scatter about the glass's. Springs kept the hot anions from pairing. So fast a quench leaves more disorder than a real glass has, and the composition may really crystallise or unmix. VASP then calculated the cells in r²SCAN+rVV10 at one k-point, without spin. A cell counts as relaxed if no force is over 0.15 eV/Å. A learned potential proposes how the ions follow a strain or a field, and directions in which it slides are pinned. That can leave one cell's modulus a fifth too high. The moduli are Voigt's averages, an upper bound. Neighbours are counted within 1.32 times the cation's usual distance to its three nearest anions, and their means are over the cations. The mean bond length averages each kind of bond's median. The formation energy is from the elements' crystals and molecules, whose runs had their own cutoff and k-meshes, with no correction. The electrons' responses are plain r²SCAN's. The spectrum is of independent electrons on a finer mesh, with the empty bands raised by HSE06's shift. Tauc's line is fitted where α is 30,000 to 200,000 per cm, and no gap is given where it ends well below the cells' lowest transitions. The index is at 633 nm, from ε∞ in a finite field, with that spectrum's dispersion.", "check_against_measurements": {"summary": "Against measurements on dense films and bulk glasses of oxides and oxynitrides, this method's mean error, and its root-mean-square error in a change, were: density 1% low and 5% (45 cases); Young's modulus 18% low and 21% (29 cases); index 1% high and 3% (34 cases); dielectric constant κ 3% low and 37% (76 cases); Tauc gap 13% low and 23% (31 cases, and 1 with no value). Over amorphous materials of all sorts, they were 1% high and 2% for 50 bond lengths, and 1% high and 13% for 53 coordination numbers. No formation energy or thermal conductivity was compared.", "properties": {"density": {"bar": "met", "least_change_taken_as_resolved": "12%"}, "Young's modulus": {"bar": "missed, with an error in a change of 21% (23% among films), against a bar of 11% and 64% for predicting no change", "least_change_taken_as_resolved": "26%"}, "refractive index": {"bar": "missed, with an error in a change of 4.1% among films, against a bar of 3.5% and 19% for predicting no change", "least_change_taken_as_resolved": "7%"}, "dielectric constant κ": {"bar": "missed, with an error in a change of 37% (45% among films), against a bar of 15% and 90% for predicting no change", "least_change_taken_as_resolved": "45%"}, "Tauc gap": {"bar": "missed, with an error in a change of 23%, against a bar of 9% and 39% for predicting no change", "least_change_taken_as_resolved": "26%"}, "mean bond length": {"bar": "missed, with an error in a change of 2.7% among films, against a bar of 2% and 22% for predicting no change", "least_change_taken_as_resolved": "4%"}, "mean coordination number": {"bar": "missed, with an error in a change of 13% (15% among films), against a bar of 10% and 69% for predicting no change", "least_change_taken_as_resolved": "17%"}}}, "atoms_in_the_cell": {"Al": 20, "Na": 8, "O": 59, "P": 10}, "density_g_per_cm3": 2.707, "youngs_modulus_gpa": 81.762, "mean_coordination": 4.526, "mean_bond_length_angstrom": 1.899, "formation_energy_ev_per_atom": -2.853, "bulk_modulus_gpa": 58.327, "shear_modulus_gpa": 32.282, "failures": [], "structure_from_the_learned_potential": {"cubic_cell_side_angstrom": 10.666, "positions_angstrom": {"Al": [[10.236, 2.162, 1.475], [0.487, 10.5, 9.975], [0.655, 2.443, 7.121], [1.21, 7.869, 8.484], [2.495, 0.274, 8.303], [10.656, 7.431, 0.305], [3.34, 1.676, 2.838], [10.384, 4.171, 4.614], [0.429, 1.324, 4.244], [4.572, 6.045, 5.666], [7.523, 7.213, 0.65], [9.784, 9.623, 1.433], [5.983, 0.677, 8.27], [4.952, 9.191, 7.063], [5.644, 3.503, 7.1], [1.045, 4.747, 1.911], [7.348, 0.415, 5.929], [4.092, 6.904, 8.518], [2.437, 2.515, 0.1], [8.178, 2.584, 4.034]], "Na": [[8.392, 8.55, 8.284], [6.054, 1.964, 0.589], [9.294, 5.324, 8.615], [5.477, 4.801, 2.301], [2.569, 9.857, 1.55], [3.3, 6.893, 0.817], [7.669, 5.705, 5.476], [3.854, 1.36, 5.879]], "O": [[9.409, 9.676, 3.091], [1.737, 1.111, 3.145], [2.916, 3.819, 9.661], [6.09, 1.82, 6.904], [5.667, 4.724, 5.9], [3.687, 2.072, 1.202], [7.544, 3.712, 2.733], [4.455, 0.412, 3.338], [9.67, 10.637, 8.926], [5.209, 6.679, 4.099], [7.186, 1.292, 4.454], [6.209, 4.188, 0.281], [2.604, 7.285, 9.266], [9.751, 1.955, 3.19], [3.111, 5.359, 4.916], [4.156, 0.013, 7.82], [7.626, 1.422, 9.016], [3.301, 8.81, 3.364], [4.598, 7.424, 6.804], [0.396, 2.668, 5.404], [8.311, 9.586, 5.352], [4.35, 9.002, 0.565], [10.652, 10.489, 5.037], [7.648, 7.29, 3.882], [10.434, 7.27, 9.274], [10.227, 8.052, 4.766], [6.446, 4.306, 8.462], [7.388, 6.179, 9.779], [4.952, 5.955, 9.754], [1.413, 9.61, 8.69], [1.88, 1.053, 9.897], [5.608, 0.099, 9.933], [8.77, 1.006, 6.827], [9.036, 3.316, 0.804], [0.954, 7.554, 6.763], [0.122, 5.732, 5.3], [4.531, 9.759, 5.396], [6.164, 7.056, 1.862], [8.33, 5.717, 1.343], [1.786, 1.18, 7.052], [9.993, 2.404, 8.375], [5.852, 9.024, 3.413], [1.352, 4.166, 3.642], [0.635, 9.131, 0.58], [5.063, 8.52, 8.864], [1.039, 3.14, 1.06], [6.57, 9.992, 7.206], [3.644, 3.102, 3.916], [3.926, 3.036, 7.533], [9.954, 4.562, 2.721], [3.077, 4.996, 2.331], [6.829, 8.723, 10.565], [3.485, 5.394, 7.664], [0.898, 6.246, 1.134], [8.753, 3.818, 5.097], [10.117, 0.582, 0.75], [1.494, 3.914, 7.632], [9.071, 8.102, 0.887], [9.147, 6.906, 6.783]], "P": [[5.422, 9.243, 10.229], [10.417, 7.029, 5.99], [2.932, 4.055, 8.135], [8.972, 1.22, 8.318], [6.24, 5.11, 9.764], [9.594, 9.485, 4.592], [6.284, 7.478, 3.347], [2.881, 4.438, 3.754], [4.428, 9.622, 3.87], [8.637, 4.369, 1.861]]}}, "structure_relaxed_by_dft": {"cubic_cell_side_angstrom": 10.665, "positions_angstrom": {"Al": [[10.236, 2.166, 1.47], [0.498, 10.503, 9.979], [0.661, 2.437, 7.108], [1.205, 7.873, 8.476], [2.5, 0.274, 8.299], [10.646, 7.431, 0.303], [3.344, 1.679, 2.828], [10.383, 4.175, 4.611], [0.428, 1.324, 4.236], [4.571, 6.043, 5.676], [7.513, 7.207, 0.662], [9.77, 9.629, 1.423], [6.004, 0.674, 8.282], [4.967, 9.195, 7.071], [5.667, 3.496, 7.104], [1.044, 4.75, 1.917], [7.346, 0.409, 5.93], [4.091, 6.907, 8.518], [2.434, 2.525, 0.096], [8.175, 2.583, 4.033]], "Na": [[8.397, 8.539, 8.289], [6.05, 1.961, 0.602], [9.287, 5.342, 8.61], [5.468, 4.773, 2.301], [2.542, 9.829, 1.617], [3.292, 6.879, 0.794], [7.657, 5.708, 5.45], [3.869, 1.372, 5.895]], "O": [[9.402, 9.663, 3.08], [1.735, 1.119, 3.129], [2.893, 3.828, 9.65], [6.109, 1.812, 6.907], [5.67, 4.724, 5.911], [3.695, 2.092, 1.195], [7.545, 3.711, 2.733], [4.436, 0.395, 3.324], [9.684, 10.642, 8.928], [5.223, 6.684, 4.122], [7.187, 1.283, 4.449], [6.21, 4.187, 0.279], [2.594, 7.272, 9.256], [9.746, 1.955, 3.185], [3.121, 5.354, 4.913], [4.165, 0.013, 7.826], [7.642, 1.419, 9.019], [3.294, 8.794, 3.433], [4.596, 7.433, 6.806], [0.384, 2.664, 5.395], [8.305, 9.587, 5.344], [4.316, 9.013, 0.566], [10.642, 10.489, 5.018], [7.65, 7.301, 3.861], [10.426, 7.283, 9.268], [10.221, 8.057, 4.763], [6.463, 4.302, 8.465], [7.387, 6.176, 9.788], [4.957, 5.944, 9.736], [1.42, 9.611, 8.688], [1.883, 1.063, 9.887], [5.614, 0.093, 9.941], [8.771, 0.993, 6.827], [9.041, 3.324, 0.806], [0.935, 7.559, 6.76], [0.117, 5.739, 5.292], [4.597, 9.782, 5.399], [6.146, 7.034, 1.866], [8.324, 5.716, 1.353], [1.799, 1.176, 7.038], [9.999, 2.403, 8.361], [5.841, 9.016, 3.386], [1.352, 4.17, 3.648], [0.628, 9.128, 0.578], [5.053, 8.519, 8.876], [1.039, 3.145, 1.061], [6.588, 9.986, 7.225], [3.64, 3.102, 3.91], [3.949, 3.04, 7.551], [9.953, 4.565, 2.729], [3.069, 5.001, 2.332], [6.795, 8.712, 10.597], [3.484, 5.398, 7.658], [0.886, 6.239, 1.122], [8.75, 3.819, 5.095], [10.12, 0.587, 0.748], [1.515, 3.904, 7.597], [9.059, 8.104, 0.877], [9.133, 6.908, 6.766]], "P": [[5.401, 9.242, 10.242], [10.407, 7.032, 5.979], [2.939, 4.057, 8.126], [8.983, 1.215, 8.313], [6.245, 5.106, 9.762], [9.583, 9.484, 4.579], [6.279, 7.473, 3.343], [2.878, 4.439, 3.755], [4.435, 9.618, 3.884], [8.638, 4.37, 1.865]]}}, "run_times": ["melt and quench on the learned potential PET-MAD-S 1.6 (with VASP's single points, to correct its pressure), 6 runs (97 to 102 atoms): 4,701 to 6,848 s each on 4 vCPUs (AMD EPYC, Intel Xeon).", "r²SCAN+rVV10 relaxation in VASP, 6 runs (97 to 102 atoms): 323 to 769 s each on 16 vCPUs (AMD EPYC, Intel Xeon).", "r²SCAN response to a field in VASP, 4 runs (97 to 102 atoms): 477 to 1,477 s each on 16 vCPUs (AMD EPYC, Intel Xeon).", "r²SCAN+rVV10 force constants in VASP, 4 runs (97 to 102 atoms): 817 to 1,182 s each on 16 vCPUs (AMD EPYC, Intel Xeon).", "r²SCAN+rVV10 elastic constants in VASP, 6 runs (97 to 102 atoms): 1,351 to 2,284 s each on 16 vCPUs (AMD EPYC, Intel Xeon).", "HSE06 levels in VASP, 4 runs (97 to 102 atoms): 92 to 124 s each on 16 vCPUs (AMD EPYC, Intel Xeon).", "r²SCAN optical spectrum in VASP, 4 runs (97 to 102 atoms): 557 to 650 s each on 16 vCPUs (AMD EPYC)."]}